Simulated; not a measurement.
{"series": "Hf0.5Zr0.5O2 with 2 X on cation sites, 1 Ti on cation sites and 1 anion vacancy, in a cell of 32 formula units, stress-free", "what_changes": "the element X", "about": "These values are gathered from the members' own records, and the series may have further members that aren't given here. A pair of members is compared in the methods that have both. The methods disagree on it if two put it in opposite orders, each by more than any stated margin, and it's otherwise too close to tell if one is within that margin. Signs are counted likewise. A percentage is null where the mean size is within the margin. Agreement between methods doesn't show that they're right.", "quantities": [{"quantity": "the monoclinic (P2₁/c) phase's energy over the polar phase's, in meV per formula unit", "methods_and_checks": ["DFT, from structures that the learned potential PET-MAD proposed. Each semilocal functional has its own relaxations, and any other method is a single point on those of r²SCAN+rVV10. The nearest checks against measurements follow, for r²SCAN+rVV10. The tetragonal phase's energy over the monoclinic's at 0 K, against the heats of that change in hot HfO2 and ZrO2: 28% too high on 2 values (mark 30%); the change is 98% off. This missed our marks. Whether the dopants with which one lab found a high remanent polarisation (Y, La, Sr, Ba, Nd, Sm and Er) favour polar over monoclinic HfO2, at 6.25%, more than those with a low one (Al, Ga, In, Mg, Co and Ni): 42 of 42 pairs go the right way. This met our marks. The order within either group wasn't tested. Which way HfO2's phases move with more Y, Sr, Ba, Mg or Ce, against experiment: 5 of 6 go the right way. This met our marks. The wrong one is Mg's."], "members": [{"member": "Al", "r²SCAN+rVV10": -29.3, "r²SCAN": -46.0, "PBEsol": -46.2, "LDA": -33.2, "HSE06": -58.8}, {"member": "Y", "r²SCAN+rVV10": -34.3, "r²SCAN": -50.3, "PBEsol": -50.7, "LDA": -38.2, "HSE06": -61.3}, {"member": "La", "r²SCAN+rVV10": -15.7, "r²SCAN": -32.8, "PBEsol": -34.0, "LDA": -19.3, "HSE06": -46.4}, {"member": "Gd", "r²SCAN+rVV10": -31.4, "r²SCAN": -47.3, "PBEsol": -48.1, "LDA": -35.6, "HSE06": -58.1}], "agreement": {"margin": 2.0, "all methods": {"on_each_member's_sign": {"agree": 4, "disagree": 0}, "on_each_pair's_order": {"agree": 5, "disagree": 0, "too_close_to_tell": 1}}, "r²SCAN against r²SCAN+rVV10": {"on_each_member's_sign": {"agree": 4, "disagree": 0}, "on_each_pair's_order": {"agree": 5, "disagree": 0, "too_close_to_tell": 1}, "mean_difference": -16.4, "mean_absolute_difference_as_percent_of_the_mean_size": 59.3, "mean_absolute_difference_in_changes_between_members_as_percent_of_their_mean_size": 7.4}, "PBEsol against r²SCAN+rVV10": {"on_each_member's_sign": {"agree": 4, "disagree": 0}, "on_each_pair's_order": {"agree": 5, "disagree": 0, "too_close_to_tell": 1}, "mean_difference": -17.1, "mean_absolute_difference_as_percent_of_the_mean_size": 61.7, "mean_absolute_difference_in_changes_between_members_as_percent_of_their_mean_size": 10.2}, "LDA against r²SCAN+rVV10": {"on_each_member's_sign": {"agree": 4, "disagree": 0}, "on_each_pair's_order": {"agree": 6, "disagree": 0}, "mean_difference": -3.9, "mean_absolute_difference_as_percent_of_the_mean_size": 14.1, "mean_absolute_difference_in_changes_between_members_as_percent_of_their_mean_size": 3.1}, "HSE06 against r²SCAN+rVV10": {"on_each_member's_sign": {"agree": 4, "disagree": 0}, "on_each_pair's_order": {"agree": 5, "disagree": 0, "too_close_to_tell": 1}, "mean_difference": -28.5, "mean_absolute_difference_as_percent_of_the_mean_size": 102.9, "mean_absolute_difference_in_changes_between_members_as_percent_of_their_mean_size": 25.0}}}, {"quantity": "the tetragonal (P4₂/nmc) phase's energy over the polar phase's, in meV per formula unit", "methods_and_checks": ["DFT, from structures that the learned potential PET-MAD proposed. Each semilocal functional has its own relaxations, and any other method is a single point on those of r²SCAN+rVV10. The nearest checks against measurements follow, for r²SCAN+rVV10. The tetragonal phase's energy over the monoclinic's at 0 K, against the heats of that change in hot HfO2 and ZrO2: 28% too high on 2 values (mark 30%); the change is 98% off. This missed our marks. Whether the dopants with which one lab found a high remanent polarisation (Y, La, Sr, Ba, Nd, Sm and Er) favour polar over monoclinic HfO2, at 6.25%, more than those with a low one (Al, Ga, In, Mg, Co and Ni): 42 of 42 pairs go the right way. This met our marks. The order within either group wasn't tested. Which way HfO2's phases move with more Y, Sr, Ba, Mg or Ce, against experiment: 5 of 6 go the right way. This met our marks. The wrong one is Mg's."], "members": [{"member": "Al", "note": "Its own record lists a doubt. The cell that is listed as tetragonal is so only on average. It has distorted with the cell's own period, and only 47% of the Hf and Zr that could have eight bonds keep them. An undistorted tetragonal phase would lie higher.", "r²SCAN+rVV10": -11.0, "r²SCAN": -11.6, "PBEsol": -8.5, "LDA": -13.2, "HSE06": -14.4}, {"member": "Y", "r²SCAN+rVV10": 6.7, "r²SCAN": 12.5, "PBEsol": 6.5, "LDA": -8.4, "HSE06": 9.6}, {"member": "La", "r²SCAN+rVV10": 6.7, "r²SCAN": 7.5, "PBEsol": 2.9, "LDA": -5.3, "HSE06": 1.7}, {"member": "Gd", "r²SCAN+rVV10": 4.5, "r²SCAN": 10.1, "PBEsol": 4.3, "LDA": -10.1, "HSE06": 6.9}], "agreement": {"margin": 2.0, "all methods": {"on_each_member's_sign": {"agree": 1, "disagree": 3}, "on_each_pair's_order": {"agree": 3, "disagree": 2, "too_close_to_tell": 1}}, "r²SCAN against r²SCAN+rVV10": {"on_each_member's_sign": {"agree": 4, "disagree": 0}, "on_each_pair's_order": {"agree": 4, "disagree": 1, "too_close_to_tell": 1}, "mean_difference": 2.9, "mean_absolute_difference_as_percent_of_the_mean_size": 44.3, "mean_absolute_difference_in_changes_between_members_as_percent_of_their_mean_size": 43.4}, "PBEsol against r²SCAN+rVV10": {"on_each_member's_sign": {"agree": 4, "disagree": 0}, "on_each_pair's_order": {"agree": 4, "disagree": 0, "too_close_to_tell": 2}, "mean_difference": -0.425, "mean_absolute_difference_as_percent_of_the_mean_size": 23.2, "mean_absolute_difference_in_changes_between_members_as_percent_of_their_mean_size": 34.2}, "LDA against r²SCAN+rVV10": {"on_each_member's_sign": {"agree": 1, "disagree": 3}, "on_each_pair's_order": {"agree": 4, "disagree": 0, "too_close_to_tell": 2}, "mean_difference": -11.0, "mean_absolute_difference_as_percent_of_the_mean_size": 151.9, "mean_absolute_difference_in_changes_between_members_as_percent_of_their_mean_size": 74.7}, "HSE06 against r²SCAN+rVV10": {"on_each_member's_sign": {"agree": 3, "disagree": 0, "too_close_to_tell": 1}, "on_each_pair's_order": {"agree": 4, "disagree": 1, "too_close_to_tell": 1}, "mean_difference": -0.775, "mean_absolute_difference_as_percent_of_the_mean_size": 47.4, "mean_absolute_difference_in_changes_between_members_as_percent_of_their_mean_size": 53.3}}}, {"quantity": "the polar phase's gap, in eV", "methods_and_checks": ["DFT, from structures that the learned potential PET-MAD proposed. Each semilocal functional has its own relaxations, and any other method is a single point on those of r²SCAN+rVV10. The gap counts a defect's level. The nearest checks against measurements follow. The HSE06 gap, against a film of Hf0.5Zr0.5O2: 6% too high on 1 value (mark 10%). This met our marks."], "members": [{"member": "Al", "r²SCAN+rVV10": 3.71, "r²SCAN": 3.7, "PBEsol": 3.3, "LDA": 3.31, "HSE06": 5.0}, {"member": "Y", "r²SCAN+rVV10": 3.1, "r²SCAN": 3.08, "PBEsol": 2.72, "LDA": 2.75, "HSE06": 4.37}, {"member": "La", "r²SCAN+rVV10": 3.39, "r²SCAN": 3.39, "PBEsol": 3.03, "LDA": 3.04, "HSE06": 4.66}, {"member": "Gd", "r²SCAN+rVV10": 3.11, "r²SCAN": 3.09, "PBEsol": 2.73, "LDA": 2.76, "HSE06": 4.38}], "agreement": {"margin": 0.03, "all methods": {"on_each_member's_sign": {"agree": 4, "disagree": 0}, "on_each_pair's_order": {"agree": 5, "disagree": 0, "too_close_to_tell": 1}}, "r²SCAN against r²SCAN+rVV10": {"on_each_member's_sign": {"agree": 4, "disagree": 0}, "on_each_pair's_order": {"agree": 5, "disagree": 0, "too_close_to_tell": 1}, "mean_difference": -0.0125, "mean_absolute_difference_as_percent_of_the_mean_size": 0.4, "mean_absolute_difference_in_changes_between_members_as_percent_of_their_mean_size": 3.3}, "PBEsol against r²SCAN+rVV10": {"on_each_member's_sign": {"agree": 4, "disagree": 0}, "on_each_pair's_order": {"agree": 5, "disagree": 0, "too_close_to_tell": 1}, "mean_difference": -0.383, "mean_absolute_difference_as_percent_of_the_mean_size": 11.5, "mean_absolute_difference_in_changes_between_members_as_percent_of_their_mean_size": 7.1}, "LDA against r²SCAN+rVV10": {"on_each_member's_sign": {"agree": 4, "disagree": 0}, "on_each_pair's_order": {"agree": 5, "disagree": 0, "too_close_to_tell": 1}, "mean_difference": -0.363, "mean_absolute_difference_as_percent_of_the_mean_size": 10.9, "mean_absolute_difference_in_changes_between_members_as_percent_of_their_mean_size": 7.1}, "HSE06 against r²SCAN+rVV10": {"on_each_member's_sign": {"agree": 4, "disagree": 0}, "on_each_pair's_order": {"agree": 5, "disagree": 0, "too_close_to_tell": 1}, "mean_difference": 1.27, "mean_absolute_difference_as_percent_of_the_mean_size": 38.3, "mean_absolute_difference_in_changes_between_members_as_percent_of_their_mean_size": 2.8}}}, {"quantity": "the barrier to uniform reversal by the tetragonal structure, in meV per formula unit", "methods_and_checks": ["DFT, from structures that the learned potential PET-MAD proposed. Each semilocal functional has its own relaxations, and any other method is a single point on those of r²SCAN+rVV10. A barrier is its top over the starting state, so it leaves out the larger climb from any lower structure on the way. Barriers have no measured values. The nearest checks against measurements follow, for r²SCAN+rVV10. The steepest slope of a uniform reversal's energy against its polarisation, on the route where it's least, against the coercive fields along c of (111) HfO2 films with Ce, Y or Zr: 7.7 times as large on 5 values (mark 50%). This missed our marks. Films switch by nuclei and moving walls."], "members": [{"member": "Al", "r²SCAN+rVV10": 55.5, "r²SCAN": 53.1, "PBEsol": 54.5, "LDA": 55.6, "HSE06": 53.1}, {"member": "Y", "r²SCAN+rVV10": 33.7, "r²SCAN": 34.3, "PBEsol": 32.7, "LDA": 27.3, "HSE06": 34.3}, {"member": "La", "r²SCAN+rVV10": 34.1, "r²SCAN": 31.2, "PBEsol": 30.7, "LDA": 30.9, "HSE06": 27.3}, {"member": "Gd", "r²SCAN+rVV10": 31.7, "r²SCAN": 32.1, "PBEsol": 30.6, "LDA": 25.5, "HSE06": 32.1}], "agreement": {"margin": 2.0, "all methods": {"on_each_member's_sign": {"agree": 4, "disagree": 0}, "on_each_pair's_order": {"agree": 3, "disagree": 2, "too_close_to_tell": 1}}, "r²SCAN against r²SCAN+rVV10": {"on_each_member's_sign": {"agree": 4, "disagree": 0}, "on_each_pair's_order": {"agree": 3, "disagree": 0, "too_close_to_tell": 3}, "mean_difference": -1.08, "mean_absolute_difference_as_percent_of_the_mean_size": 4.1, "mean_absolute_difference_in_changes_between_members_as_percent_of_their_mean_size": 18.5}, "PBEsol against r²SCAN+rVV10": {"on_each_member's_sign": {"agree": 4, "disagree": 0}, "on_each_pair's_order": {"agree": 3, "disagree": 0, "too_close_to_tell": 3}, "mean_difference": -1.62, "mean_absolute_difference_as_percent_of_the_mean_size": 4.2, "mean_absolute_difference_in_changes_between_members_as_percent_of_their_mean_size": 10.2}, "LDA against r²SCAN+rVV10": {"on_each_member's_sign": {"agree": 4, "disagree": 0}, "on_each_pair's_order": {"agree": 4, "disagree": 0, "too_close_to_tell": 2}, "mean_difference": -3.93, "mean_absolute_difference_as_percent_of_the_mean_size": 10.3, "mean_absolute_difference_in_changes_between_members_as_percent_of_their_mean_size": 31.3}, "HSE06 against r²SCAN+rVV10": {"on_each_member's_sign": {"agree": 4, "disagree": 0}, "on_each_pair's_order": {"agree": 3, "disagree": 1, "too_close_to_tell": 2}, "mean_difference": -2.05, "mean_absolute_difference_as_percent_of_the_mean_size": 6.6, "mean_absolute_difference_in_changes_between_members_as_percent_of_their_mean_size": 34.8}}}, {"quantity": "the barrier to uniform reversal across the cation planes, in meV per formula unit", "methods_and_checks": ["DFT, from structures that the learned potential PET-MAD proposed. Each semilocal functional has its own relaxations, and any other method is a single point on those of r²SCAN+rVV10. A barrier is its top over the starting state, so it leaves out the larger climb from any lower structure on the way. Barriers have no measured values. The nearest checks against measurements follow, for r²SCAN+rVV10. The steepest slope of a uniform reversal's energy against its polarisation, on the route where it's least, against the coercive fields along c of (111) HfO2 films with Ce, Y or Zr: 7.7 times as large on 5 values (mark 50%). This missed our marks. Films switch by nuclei and moving walls."], "members": [{"member": "Al", "r²SCAN+rVV10": 140.0, "r²SCAN": 153.7, "PBEsol": 138.1, "LDA": 132.6, "HSE06": 169.7}, {"member": "Y", "r²SCAN+rVV10": 139.9, "r²SCAN": 149.1, "PBEsol": 140.6, "LDA": 140.1, "HSE06": 164.9}, {"member": "La", "r²SCAN+rVV10": 130.6, "r²SCAN": 142.3, "PBEsol": 132.8, "LDA": 129.7, "HSE06": 159.6}, {"member": "Gd", "r²SCAN+rVV10": 137.4, "r²SCAN": 146.2, "PBEsol": 137.9, "LDA": 137.9, "HSE06": 161.7}], "agreement": {"margin": 2.0, "all methods": {"on_each_member's_sign": {"agree": 4, "disagree": 0}, "on_each_pair's_order": {"agree": 4, "disagree": 2}}, "r²SCAN against r²SCAN+rVV10": {"on_each_member's_sign": {"agree": 4, "disagree": 0}, "on_each_pair's_order": {"agree": 5, "disagree": 0, "too_close_to_tell": 1}, "mean_difference": 10.8, "mean_absolute_difference_as_percent_of_the_mean_size": 7.9, "mean_absolute_difference_in_changes_between_members_as_percent_of_their_mean_size": 56.0}, "PBEsol against r²SCAN+rVV10": {"on_each_member's_sign": {"agree": 4, "disagree": 0}, "on_each_pair's_order": {"agree": 4, "disagree": 0, "too_close_to_tell": 2}, "mean_difference": 0.375, "mean_absolute_difference_as_percent_of_the_mean_size": 1.0, "mean_absolute_difference_in_changes_between_members_as_percent_of_their_mean_size": 40.7}, "LDA against r²SCAN+rVV10": {"on_each_member's_sign": {"agree": 4, "disagree": 0}, "on_each_pair's_order": {"agree": 4, "disagree": 1, "too_close_to_tell": 1}, "mean_difference": -1.9, "mean_absolute_difference_as_percent_of_the_mean_size": 1.6, "mean_absolute_difference_in_changes_between_members_as_percent_of_their_mean_size": 80.8}, "HSE06 against r²SCAN+rVV10": {"on_each_member's_sign": {"agree": 4, "disagree": 0}, "on_each_pair's_order": {"agree": 5, "disagree": 0, "too_close_to_tell": 1}, "mean_difference": 27.0, "mean_absolute_difference_as_percent_of_the_mean_size": 19.7, "mean_absolute_difference_in_changes_between_members_as_percent_of_their_mean_size": 65.8}}}, {"quantity": "the barrier on the lowest free path found, in meV per formula unit", "methods_and_checks": ["DFT, from structures that the learned potential PET-MAD proposed. Each semilocal functional has its own relaxations, and any other method is a single point on those of r²SCAN+rVV10. A barrier is its top over the starting state, so it leaves out the larger climb from any lower structure on the way. On a free path the rows of atoms needn't reverse in step, so its barrier depends on the cell's size. The main method is r²SCAN+rVV10. The other methods have only the saddle that is highest in the main one. Barriers have no measured values. The nearest checks against measurements follow, for r²SCAN+rVV10. The steepest slope of a uniform reversal's energy against its polarisation, on the route where it's least, against the coercive fields along c of (111) HfO2 films with Ce, Y or Zr: 7.7 times as large on 5 values (mark 50%). This missed our marks. Films switch by nuclei and moving walls."], "members": [{"member": "Al", "r²SCAN+rVV10": 24.4, "r²SCAN": 21.9, "PBEsol": 25.6, "LDA": 26.2, "HSE06": 22.1}, {"member": "Y", "r²SCAN+rVV10": 26.6, "r²SCAN": 26.1, "PBEsol": 25.2, "LDA": 20.9, "HSE06": 24.9}, {"member": "La", "r²SCAN+rVV10": 22.7, "r²SCAN": 21.0, "PBEsol": 19.4, "LDA": 17.7, "HSE06": 16.5}, {"member": "Gd", "r²SCAN+rVV10": 24.1, "r²SCAN": 23.9, "PBEsol": 22.8, "LDA": 18.6, "HSE06": 22.8}], "agreement": {"margin": 2.0, "all methods": {"on_each_member's_sign": {"agree": 4, "disagree": 0}, "on_each_pair's_order": {"agree": 2, "disagree": 1, "too_close_to_tell": 3}}, "r²SCAN against r²SCAN+rVV10": {"on_each_member's_sign": {"agree": 4, "disagree": 0}, "on_each_pair's_order": {"agree": 3, "disagree": 0, "too_close_to_tell": 3}, "mean_difference": -1.23, "mean_absolute_difference_as_percent_of_the_mean_size": 5.0, "mean_absolute_difference_in_changes_between_members_as_percent_of_their_mean_size": 67.5}, "PBEsol against r²SCAN+rVV10": {"on_each_member's_sign": {"agree": 4, "disagree": 0}, "on_each_pair's_order": {"agree": 2, "disagree": 0, "too_close_to_tell": 4}, "mean_difference": -1.2, "mean_absolute_difference_as_percent_of_the_mean_size": 7.4, "mean_absolute_difference_in_changes_between_members_as_percent_of_their_mean_size": 113.3}, "LDA against r²SCAN+rVV10": {"on_each_member's_sign": {"agree": 4, "disagree": 0}, "on_each_pair's_order": {"agree": 2, "disagree": 1, "too_close_to_tell": 3}, "mean_difference": -3.6, "mean_absolute_difference_as_percent_of_the_mean_size": 18.4, "mean_absolute_difference_in_changes_between_members_as_percent_of_their_mean_size": 191.7}, "HSE06 against r²SCAN+rVV10": {"on_each_member's_sign": {"agree": 4, "disagree": 0}, "on_each_pair's_order": {"agree": 3, "disagree": 0, "too_close_to_tell": 3}, "mean_difference": -2.88, "mean_absolute_difference_as_percent_of_the_mean_size": 11.8, "mean_absolute_difference_in_changes_between_members_as_percent_of_their_mean_size": 127.5}}}, {"quantity": "the polarisation that reverses by the tetragonal structure, in μC/cm²", "methods_and_checks": ["DFT, from structures that the learned potential PET-MAD proposed. Each semilocal functional has its own relaxations, and any other method is a single point on those of r²SCAN+rVV10. The nearest checks against measurements follow, for r²SCAN+rVV10. The polarisation by the tetragonal route, against spontaneous ones inferred from Y-doped HfO2 films: 12% off on 3 values (mark 20%). This met our marks. That polarisation, against √3 times the remanent one of (111) HfO2 films with Ce, Y or Zr: 2.1 times as large on 5 values (mark 20%); the changes are 46% off; 2 of 2 go the right way. This missed our marks. A remanent value counts only the part of a film that is polar and switches."], "members": [{"member": "Al", "r²SCAN+rVV10": 42.6, "r²SCAN": 39.5, "PBEsol": 44.5, "LDA": 47.6}, {"member": "Y", "r²SCAN+rVV10": 48.4, "r²SCAN": 46.8, "PBEsol": 49.2, "LDA": 51.0}, {"member": "La", "r²SCAN+rVV10": 47.3, "r²SCAN": 45.3, "PBEsol": 47.7, "LDA": 49.6}, {"member": "Gd", "r²SCAN+rVV10": 48.0, "r²SCAN": 46.1, "PBEsol": 48.6, "LDA": 50.3}], "agreement": {"margin": 0.3, "all methods": {"on_each_member's_sign": {"agree": 4, "disagree": 0}, "on_each_pair's_order": {"agree": 6, "disagree": 0}}, "r²SCAN against r²SCAN+rVV10": {"on_each_member's_sign": {"agree": 4, "disagree": 0}, "on_each_pair's_order": {"agree": 6, "disagree": 0}, "mean_difference": -2.15, "mean_absolute_difference_as_percent_of_the_mean_size": 4.6, "mean_absolute_difference_in_changes_between_members_as_percent_of_their_mean_size": 25.4}, "PBEsol against r²SCAN+rVV10": {"on_each_member's_sign": {"agree": 4, "disagree": 0}, "on_each_pair's_order": {"agree": 6, "disagree": 0}, "mean_difference": 0.925, "mean_absolute_difference_as_percent_of_the_mean_size": 2.0, "mean_absolute_difference_in_changes_between_members_as_percent_of_their_mean_size": 26.0}, "LDA against r²SCAN+rVV10": {"on_each_member's_sign": {"agree": 4, "disagree": 0}, "on_each_pair's_order": {"agree": 6, "disagree": 0}, "mean_difference": 3.05, "mean_absolute_difference_as_percent_of_the_mean_size": 6.5, "mean_absolute_difference_in_changes_between_members_as_percent_of_their_mean_size": 46.4}}}, {"quantity": "the polarisation that reverses across the cation planes, in μC/cm²", "methods_and_checks": ["DFT, from structures that the learned potential PET-MAD proposed. Each semilocal functional has its own relaxations, and any other method is a single point on those of r²SCAN+rVV10. The nearest checks against measurements follow, for r²SCAN+rVV10. The polarisation by the tetragonal route, against spontaneous ones inferred from Y-doped HfO2 films: 12% off on 3 values (mark 20%). This met our marks. That polarisation, against √3 times the remanent one of (111) HfO2 films with Ce, Y or Zr: 2.1 times as large on 5 values (mark 20%); the changes are 46% off; 2 of 2 go the right way. This missed our marks. A remanent value counts only the part of a film that is polar and switches."], "members": [{"member": "Al", "r²SCAN+rVV10": 75.2, "r²SCAN": 76.8, "PBEsol": 73.5, "LDA": 73.2}, {"member": "Y", "r²SCAN+rVV10": 67.6, "r²SCAN": 68.7, "PBEsol": 67.3, "LDA": 67.4}, {"member": "La", "r²SCAN+rVV10": 66.5, "r²SCAN": 68.1, "PBEsol": 66.6, "LDA": 66.6}, {"member": "Gd", "r²SCAN+rVV10": 67.4, "r²SCAN": 68.7, "PBEsol": 67.3, "LDA": 67.4}], "agreement": {"margin": 0.3, "all methods": {"on_each_member's_sign": {"agree": 4, "disagree": 0}, "on_each_pair's_order": {"agree": 5, "disagree": 0, "too_close_to_tell": 1}}, "r²SCAN against r²SCAN+rVV10": {"on_each_member's_sign": {"agree": 4, "disagree": 0}, "on_each_pair's_order": {"agree": 5, "disagree": 0, "too_close_to_tell": 1}, "mean_difference": 1.4, "mean_absolute_difference_as_percent_of_the_mean_size": 2.0, "mean_absolute_difference_in_changes_between_members_as_percent_of_their_mean_size": 6.8}, "PBEsol against r²SCAN+rVV10": {"on_each_member's_sign": {"agree": 4, "disagree": 0}, "on_each_pair's_order": {"agree": 5, "disagree": 0, "too_close_to_tell": 1}, "mean_difference": -0.5, "mean_absolute_difference_as_percent_of_the_mean_size": 0.8, "mean_absolute_difference_in_changes_between_members_as_percent_of_their_mean_size": 21.3}, "LDA against r²SCAN+rVV10": {"on_each_member's_sign": {"agree": 4, "disagree": 0}, "on_each_pair's_order": {"agree": 5, "disagree": 0, "too_close_to_tell": 1}, "mean_difference": -0.525, "mean_absolute_difference_as_percent_of_the_mean_size": 0.8, "mean_absolute_difference_in_changes_between_members_as_percent_of_their_mean_size": 24.7}}}]}